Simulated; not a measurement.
{"formula": "CrH2", "space_group": "I4/mmm", "property": "phonon spectrum", "method": {"name": "harmonic phonons by finite displacements in r²SCAN", "program": "The DFT code for the forces and phonopy 4.13 for the interpolation, with our own scripts for the force constants and sums", "known_error": "In our tests on crystals that r²SCAN makes magnetic metals, the highest optical frequency at Γ, without any longitudinal shift, was typically 4% from the measured one and at worst 19% (12 crystals), but it gave a stable ferromagnet (hcp Co) a large imaginary mode in two programs."}, "notes": ["The force constants are from frozen waves at 13 distinct wavevectors, on a superlattice that is at least 12 Å across.", "The electrons are smeared by 0.15 eV, which weakens any anomaly that comes from the Fermi surface.", "The sums over the modes are given whether or not the crystal survives to each temperature, and leave out anharmonicity, thermal expansion, the electrons' part and the spins' part.", "The k-points can move a metal's low modes far: in our tests a denser mesh raised one by half in one metal, and made a large imaginary one real in another.", "An instability that the Fermi surface causes between the calculated wavevectors could be missed, as could a weak one to a uniform strain.", "The Debye temperature is that of a Debye spectrum with the same mean frequency, and can lie far from the usual one, which rests on the sound waves.", "The dispersion's lines are in the reciprocal axes of the conventional cell, and run from Γ up to the wave that doubles the primitive cell. A point with * is interpolated, which is least sure for the lowest branches, and can make a real mode imaginary.", "Wavevectors q are in the reciprocal axes of the conventional cell.", "The remaining notes are on the crystal's structure and ground state.", "r²SCAN can give a metal moments that are too large, or that the real one lacks, and can choose the wrong order."], "caution": "The crystal's structure or ground state is in some doubt; see the notes after the results.", "structure": {"cell": {"a": 3.12, "c": 4.142}, "sites": [["Cr", "2a", 0, 0, 0], ["H", "4d", 0, 0.5, 0.25]], "relaxed_in": "r²SCAN", "starting_structure": "a calculated one from the Materials Project"}, "values": {"has_imaginary_modes": false, "highest_frequency_cm-1": 1284, "optical_frequencies_at_gamma_cm-1": [561, 991, 991, 1034, 1161, 1161], "frequencies_at_zone_boundary_cm-1": {"q = (1/2, 0, 1/2)": [154, 177, 250, 879, 994, 1020, 1107, 1118, 1163], "q = (1/2, 1/2, 0)": [177, 178, 273, 888, 912, 955, 997, 1126, 1263], "q = (0, 0, 1)": [200, 200, 234, 810, 810, 977, 1187, 1280, 1280]}, "dispersion_cm-1": {"(ζ, 0, 0)": {"ζ = 0": [0, 0, 0, 561, 991, 991, 1034, 1161, 1161], "ζ = 1/4*": [86, 100, 161, 727, 986, 1034, 1085, 1129, 1158], "ζ = 1/2": [155, 187, 235, 857, 998, 1038, 1119, 1124, 1178], "ζ = 3/4*": [191, 218, 230, 851, 889, 1026, 1104, 1233, 1244], "ζ = 1": [200, 200, 234, 810, 810, 977, 1187, 1280, 1280]}, "(ζ, ζ, 0)": {"ζ = 0": [0, 0, 0, 561, 991, 991, 1034, 1161, 1161], "ζ = 1/8*": [54, 68, 123, 658, 971, 1031, 1053, 1133, 1176], "ζ = 1/4": [114, 124, 212, 797, 929, 1064, 1070, 1083, 1217], "ζ = 3/8*": [161, 164, 260, 869, 910, 989, 1035, 1110, 1252], "ζ = 1/2": [177, 178, 273, 888, 912, 955, 997, 1126, 1263]}, "(0, 0, ζ)": {"ζ = 0": [0, 0, 0, 561, 991, 991, 1034, 1161, 1161], "ζ = 1/4*": [71, 71, 128, 778, 963, 963, 1054, 1184, 1184], "ζ = 1/2": [133, 133, 210, 905, 905, 1022, 1059, 1223, 1223], "ζ = 3/4*": [184, 184, 235, 849, 849, 1029, 1156, 1265, 1265], "ζ = 1": [200, 200, 234, 810, 810, 977, 1187, 1280, 1280]}}, "density_of_states": {"bin_width_cm-1": 100, "percent_of_modes": [1, 19, 13, 0, 0, 0, 0, 2, 10, 12, 19, 16, 8]}, "mean_frequency_cm-1": 758, "mean_frequency_by_element_cm-1": {"Cr": 195, "H": 1039}, "debye_temperature_of_the_mean_frequency_K": 1454, "widest_gap_cm-1": 288, "branch_groups": [{"branches": 3, "range_cm-1": [0, 273], "kinetic_energy_percent": {"Cr": 99}}, {"branches": 6, "range_cm-1": [561, 1284], "kinetic_energy_percent": {"H": 99}}], "zero_point_energy_meV_per_atom": 140.9, "vibrational_free_energy_meV_per_atom": {"50 K": 141, "100 K": 140, "200 K": 135, "298 K": 126, "600 K": 77, "1000 K": -31}, "vibrational_entropy_J_per_K_mol_atoms": {"50 K": 0.5, "100 K": 2.5, "200 K": 6.9, "298 K": 10.5, "600 K": 20.6, "1000 K": 31.1}, "isochoric_heat_capacity_J_per_K_mol_atoms": {"50 K": 1.4, "100 K": 4.7, "200 K": 7.8, "298 K": 10.7, "600 K": 18.3, "1000 K": 22.1}, "isochoric_specific_heat_at_298_K_J_per_g_K": 0.594, "mean_on_site_force_constant_N_per_m": {"Cr": 143, "H": 65}, "rms_displacement_along_one_axis_at_298_K_Å": {"Cr": 0.075, "H": 0.138}, "rms_displacement_along_one_axis_at_0_K_Å": {"Cr": 0.043, "H": 0.13}, "rms_displacement_by_axis_at_298_K_Å": {"Cr": {"c": 0.074, "perpendicular to c": 0.076}, "H": {"c": 0.139, "perpendicular to c": 0.138}}}, "ground_state": {"method": "r²SCAN", "program": "dft", "energy_above_hull_meV_per_atom": 0, "magnetic_order": "antiferromagnetic"}, "notes_on_the_results": {"notes": ["The zone's boundary is listed only where a wave doubles the cell. The softest mode there has 99% of its kinetic energy on Cr, and moves the atoms mostly perpendicular to c. Cr moves furthest.", "The forces are those of its calculated antiferromagnetic order at 0 K.", "The remaining notes are on the crystal's structure and ground state.", "The crystal's relaxation began in space group Fm-3m with 3 atoms in the primitive cell, and didn't keep that symmetry.", "Against the structure on which the magnetic orders were first compared, the lowest one's relaxation strains the crystal by up to 4.6%."]}, "run_times": {"this_property": ["r²SCAN single point (6 atoms, 4,000 k-points, spin-polarised): 16 s on 4 vCPUs (Intel Xeon).", "r²SCAN single point, 33 runs (spin-polarised): from 14 s (6 atoms, 4,000 k-points) to 3.8 min (24 atoms, 1,000 k-points) on 16 vCPUs, summing to 36 min.", "phonopy, phonon spectrum and thermal properties from given force constants (3 atoms): 2 s on 4 vCPUs (AMD EPYC).", "phonopy, phonon density of states from given force constants (3 atoms): 2 s on 4 vCPUs (AMD EPYC).", "phonopy, phonon dispersion from given force constants (3 atoms): 1 s on 4 vCPUs (AMD EPYC).", "Together these used 9.7 vCPU-hours."]}}